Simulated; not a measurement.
{"formula": "PtIn6Ge2O9", "space_group": "Fm-3m", "property": "point defect", "of": {"defect": "Sn on In's site"}, "method": {"name": "r²SCAN supercell at one k-point, searched from several starting structures in PBEsol, corrected for its size, and set against HSE06's band edges", "program": "VASP 6.6.1, with our DFT code for the band edges and the permittivity, and pydefect 0.10.1 for the correction"}, "notes": ["Charges from +1 to −1 were calculated, in a supercell of 72 atoms whose images lie 10.1 Å apart. There, at one mean-value k-point, away from Γ, VASP relaxed ten defect structures with PBEsol, and then, with r²SCAN, the best at each charge that the defect held. A relaxation stops, often at its first step in the second functional, once it is predicted to gain under 4 meV more in the first or 8 meV in the second, and that gain is counted. One that runs out of steps may have up to 50 meV left. The size correction (after Kumagai and Oba) uses a static permittivity of 18.4.", "Only the nearest neighbours are listed, so longer bonds may be left out. In such a compound of Pt, HSE06's gap may be too wide as well as too narrow, and the levels' depths err with it. The edges' error also passes into the formation energies of charged states, and of those with a shallow or localised carrier.", "The remaining notes are on the crystal's structure and ground state.", "The gap of an oxide of Zn, Cd, In or tetravalent Sn in r²SCAN is often half the real one."], "caution": "Some of these results are doubtful; see the notes after them.", "values": {"host_band_gap_eV": 2.55, "stable_charges": [1, 0], "further_charges_may_be_stable": true, "transition_levels": [{"charges": "+1/0", "above_valence_band_eV": null, "below_conduction_band_eV": null}], "formation_energy_with_fermi_level_at_valence_band_top_eV": {"+1": -1.38, "0": null}, "formation_energy_with_fermi_level_in_mid_gap_eV": -0.11, "growth_for_these_energies": {"favours_the_defect": "most", "chemical_potentials_from_elements_at_0_K_eV": {"Sn": -0.07, "In": -0.53}, "in_equilibrium_with": ["elemental Ge", "solid SnO₂ from the Materials Project", "solid Pt₂Sn₃ from the Materials Project"]}}, "structure": {"cell": {"a": 10.1}, "sites": [["Pt", "4a", 0, 0, 0], ["In", "24e", 0.2615, 0, 0], ["Ge", "8c", 0.25, 0.25, 0.25], ["O", "4b", 0.5, 0.5, 0.5], ["O", "32f", 0.3504, 0.3504, 0.3504]], "relaxed_in": "r²SCAN", "starting_structure": "a measured one from the Crystallography Open Database"}, "ground_state": {"method": "r²SCAN", "program": "our DFT code", "energy_above_hull_meV_per_atom": 0, "magnetic_order": "none"}, "notes_on_the_results": {"notes": ["Aligned by the mean electrostatic potential, HSE06's valence-band top lies 0.32 eV below r²SCAN's, and its conduction-band bottom 0.22 eV above r²SCAN's, whose gap is 2.01 eV with the supercell's settings. These values leave out spin–orbit coupling, which narrows the ground state's gap by 0.09 eV. Unless it is said below, a deep level stays put while those edges move, so its depth changes by that edge's shift.", "The level (+1/0) isn't settled: at a charge of 0, the search for a trapped electron found only one that has at most a quarter of its orbital on any one atom, and whose depth this method can't give. It isn't known whether the defect can turn negative.", "At a charge of +1, it has 5 O at 2.12 to 2.26 Å and 1 Pt at 2.61 Å, where In had 5 O at 2.32 to 2.41 Å and 1 Pt at 2.64 Å.", "At a charge of −1 the extra electrons spread widely from each of the search's usual starting structures that settled in PBEsol, whose conduction band lies too low. So four distorted starting structures were relaxed again at a k-point where that band lies 0.52 eV higher. The lowest structure that kept those electrons localised wasn't the best at that charge back at the usual k-point. A DX centre isn't ruled out.", "These further numbers aren't settled. A state at a charge of 0 isn't counted, since a carrier might trap itself more deeply. If it is counted, then by r²SCAN's own states, at +1, 0 and −1, (+1/0) lies 0.18 eV inside the conduction band. A carrier in a wide orbital is counted from its band edge there, and moves with it from r²SCAN to HSE06. The energy of an electron in a wide orbital depends on the cell. At its one k-point, the perfect crystal's lowest empty level lies 0.68 eV above the conduction-band bottom. At a charge of 0 the search for a trapped electron found one that is bound by 0.26 eV, but only 19% of it lies on its leading atom. The distortion that traps the electron costs 0.43 eV, so that its light would peak at 1.86 eV.", "These numbers aren't settled, and are only for information. With the Fermi level at the valence-band top, the formation energy came out at 1.15 eV or less at a charge of 0. A bound isn't a run's energy, but that of the next charge with a weakly bound carrier added.", "With the Fermi level at the valence-band top, the formation energy is 4.33 eV at a charge of −1. By these runs that charge is never stable, and in a larger cell the defect may not keep it.", "O₂ is taken as no richer than at 1000 K and 1 bar, and all else is at 0 K. With the Fermi level less than 1.38 eV above the valence-band top its energy is below zero, so it would form until it had pushed the Fermi level back."], "on_the_method": {"known_error": "Twenty donors' levels were 0.15 eV from measured ones on average, but the seven deeper than 0.1 eV were 0.4 off and the worst 1.4; formation energies were 0.5 eV off for Schottky and Frenkel pairs, nearly all in halides, and a like calculation of neutral oxygen vacancies was 0.8 eV off."}}, "run_times": {"this_property": ["Our DFT code, r²SCAN single point (18 atoms, 4×4×4 k-mesh): 7 s on 4 vCPUs (AMD EPYC 9R45).", "Our DFT code, HSE06 single point with band energies (18 atoms, 4×4×4 k-mesh, bands at 1 k-point): 59 s on 16 vCPUs (AMD EPYC).", "Our DFT code, r²SCAN single point with band energies (18 atoms, 4×4×4 k-mesh, bands at 4 k-points): 13 s on 4 vCPUs (Intel Xeon Platinum 8259CL).", "Our DFT code, r²SCAN DFPT Γ-point phonons, permittivity and Born charges with their ground state (18 atoms, 4×4×4 k-mesh, further k-points of its own for the field's response): 40 s on 16 vCPUs (AMD EPYC).", "pydefect, finite-size charge corrections, 15 runs: 2 to 4 s each on 4 vCPUs, summing to 39 s.", "Its runs, timed or not, include those on the perfect crystal, and any on an element, but not those behind its hull of competing phases."]}}